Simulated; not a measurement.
{"molecule": "AlMe(CF3)", "what": "The cross section and rate for the ionisation of methyl(trifluoromethyl)aluminium by electrons, with its polarisability, in the gas", "formula": "C2H3AlF3", "ligands": {"Me": "methyl", "CF3": "trifluoromethyl"}, "about": "Each species is calculated as one molecule in vacuum, in its lowest form found. Molecules are chosen to fill series, and some have never been made.", "series": ["The ions of MMe(CF3), in the gas", "The ions of Al(CF3)X, in the gas", "The ions of AlMeX, in the gas", "The ions of AlMeₙ(CF3), in the gas", "The ions of AlMe₂₋ₙ(CF3)ₙ, in the gas"], "method": {"structure": "The lowest form found of the neutral, a doublet, from starts that the learned potential OrbMol-v2 proposed. It was relaxed in ωB97X-D3(BJ), in PySCF.", "cross_section": "The binary-encounter-Bethe (BEB) model of Kim and Rudd (Phys. Rev. A 50, 3954), a formula with no fitted constant, on the binding and kinetic energies of Hartree–Fock orbitals from PySCF 2.15.1. Those are in def2-TZVP. The level with the largest share (96%) of the orbital that ωB97X-D3(BJ)'s ion lacks is moved to ωB97M-V's vertical ionisation energy, as is any that lies above that, and the others keep Hartree–Fock's energies, which are often too deep. The rates depend strongly on those levels, so they're rougher than the peak. It's the total over all the ions that a collision gives, but leaves out excitation followed by autoionisation. Orbitals of like energies are listed together. Atoms beyond Ne have that basis uncontracted, and SBKJC core potentials, after Huo and Kim (Chem. Phys. Lett. 319, 576). Ionisation from those cores is left out.", "on_G₀W₀'s_levels": "The same sum, on ωB97X-D3(BJ)'s orbitals in that basis, with their binding energies from PySCF's G₀W₀ (density-fitted, by analytic continuation), and with no level moved. Each estimates a band of the photoelectron spectrum, without spin–orbit coupling, though beyond about 20 eV a real band often breaks up into satellites. Levels that DFT puts deeper than 40 eV only keep DFT's energies, and are marked so. A level's make-up is Löwdin's, in the free atoms' orbitals. Each spin has levels of its own, which only roughly stand for the ion's multiplets.", "dipole_and_polarisability": "ωB97M-V without its VV10 term, in PySCF, with all electrons in x2c-TZVPPall and diffuse functions. The polarisability is the electronic part alone, from the dipole in small static fields."}, "checks_against_measurements": ["On 13 measured peak cross sections of main-group molecules (etchants, CO2 and halides of Si, Ga, Ge and Sn), BEB on Hartree–Fock's levels is off by a mean of 1.54 Å² (20.6%), and it misses the limits that were set beforehand (20% in values, 50% in their differences, and 85% of those with the right sign). Its mean signed error is -9.8%, and its largest is 3.71 Å². Its differences between related molecules are 38% off, and 10 of the 11 that are clearly not zero have the right sign. On those 13, BEB on G₀W₀'s levels is off by 22.7%, and misses the limits too. On 7 more (alcohols, oxides of nitrogen and C2H2), which are too few to judge, the two are off by 12.5% and 20.6%, or 16.1% and 19.5% with a rough value for SiMe4.", "The rates, and the cross sections away from the peak, aren't checked.", "On 240 measured photoelectron bands up to 20 eV, of 50 small closed-shell molecules with no metal (matched in order), G₀W₀ is off by a mean of 0.24 eV (1.6%) and at most 1.0 eV, which passes the limit of 3% that was set beforehand. On 58 measured first bands of closed shells, many with heavy atoms, G₀W₀ is off by a mean of 0.15 eV (1.3%) and at most 0.5 eV, which passes the limit of 3% that was set beforehand. Radicals' aren't checked.", "On 16 measured polarisabilities (of hydrides, halides, three metallocenes and OsO4), ωB97M-V is off by a mean of 0.31 Å³ (3.6%), which passes the limit of 6% that was set beforehand, as do its trends. It had no case like this one, so this counts as unchecked."], "vertical_ionisation_energy_eV": {"ωB97M-V": 7.99, "PBE0-D3(BJ)": 8.15, "r²SCAN-D4": 8.12, "B2GP-PLYP-D3(BJ)": 8.12, "CCSD(T)": 8.14}, "Hartree–Fock_orbitals_[binding_eV,kinetic_eV,electrons]": [[8.9, 17.1, 1, "moved to the ionisation energy"], [11.5, 37.9, 1], [12.2, 42.6, 1], [13.9, 40.5, 1], [14.8, 36.0, 1], [15.3, 25.8, 4], [17.0, 94.0, 2], [17.4, 90.6, 4], [18.6, 84.5, 4], [21.3, 64.8, 2], [21.4, 74.1, 4], [25.3, 51.3, 1], [25.5, 58.5, 1], [25.5, 65.5, 1], [25.8, 44.3, 1], [43.6, 105.6, 4], [46.1, 92.1, 2], [305.1, 435.9, 2], [311.7, 436.5, 2], [716.0, 1013.4, 6]], "BEB_cross_section_Å²": {"8 eV": 0.00121, "10 eV": 0.329, "12 eV": 0.647, "15 eV": 1.25, "20 eV": 2.87, "30 eV": 5.9, "50 eV": 8.77, "70 eV": 9.69, "100 eV": 9.82, "200 eV": 8.33, "500 eV": 5.2, "1000 eV": 3.24}, "its_peak": {"eV": 88, "Å²": 9.87}, "BEB_rate_coefficient_for_Maxwellian_electrons_m³_per_s": {"kT = 2 eV": {"value": 3.6e-16, "with_the_methods'_highest_and_lowest_ionisation_energies": [3.3e-16, 3.6e-16]}, "kT = 3 eV": {"value": 2.2e-15, "with_the_methods'_highest_and_lowest_ionisation_energies": [2e-15, 2.2e-15]}, "kT = 5 eV": {"value": 1.2e-14, "with_the_methods'_highest_and_lowest_ionisation_energies": [1.2e-14, 1.2e-14]}, "kT = 10 eV": {"value": 6.1e-14, "with_the_methods'_highest_and_lowest_ionisation_energies": [6e-14, 6.1e-14]}}, "on_G₀W₀'s_levels": {"G₀W₀_levels_[binding_eV,kinetic_eV,electrons,make-up]": [[8.5, 19.7, 1, "45% Al 3p, 29% Al 3s"], [10.8, 48.0, 1, "48% C 2p, 23% F 2p"], [11.3, 50.2, 1, "48% C 2p, 26% F 2p"], [13.0, 37.2, 1, "42% C 2p, 27% Al 3s"], [13.6, 34.7, 1, "38% C 2p, 33% Al 3s"], [14.5, 33.4, 4, "52% C 2p, 33% H 1s"], [14.7, 94.1, 2, "97% F 2p"], [15.2, 85.2, 4, "89% F 2p"], [16.3, 84.8, 4, "99% F 2p"], [18.8, 56.2, 2, "57% F 2p, 32% C 2p"], [19.4, 76.9, 4, "76% F 2p"], [22.6, 34.4, 2, "50% C 2s, 36% H 1s"], [22.7, 79.9, 2, "55% F 2p, 22% C 2s"], [37.4, 106.1, 4, "84% F 2s"], [39.8, 90.4, 2, "69% F 2s"], [279.2, 435.5, 2, "99% C 1s", "DFT's"], [285.2, 435.9, 2, "100% C 1s", "DFT's"], [674.2, 1012.8, 6, "100% F 1s", "DFT's"]], "BEB_cross_section_Å²": {"10 eV": 0.205, "12 eV": 0.536, "15 eV": 1.25, "20 eV": 3.32, "30 eV": 6.81, "50 eV": 9.99, "70 eV": 11.0, "100 eV": 11.1, "200 eV": 9.38, "500 eV": 5.83, "1000 eV": 3.62}, "its_peak": {"eV": 87, "Å²": 11.2}, "BEB_rate_coefficient_for_Maxwellian_electrons_m³_per_s": {"kT = 2 eV": 2.9e-16, "kT = 3 eV": 2.1e-15, "kT = 5 eV": 1.3e-14, "kT = 10 eV": 6.9e-14}, "agreement": "Its first level, at 8.46 eV, is 6% above ωB97M-V's vertical ionisation energy. Its peak is 13% above that on Hartree–Fock's levels, and its rate at kT = 3 eV is 5% below theirs."}, "in_ωB97M-V": {"dipole_moment_D": 3.09, "mean_polarisability_Å³": 9.82}, "atoms_in_ωB97X-D3(BJ)_Å": "Al 0.000 0.000 0.000; C 0.618 0.856 -1.647; H 0.090 1.808 -1.770; H 0.472 0.258 -2.547; H 1.685 1.087 -1.547; F 1.675 1.397 1.817; C 0.337 1.181 1.644; F -0.222 2.416 1.483; F -0.121 0.717 2.831", "run_times": ["ωB97X-D3(BJ) relaxations of a neutral species, with its vibrations, and its single points in four functionals and with spin–orbit coupling, and its ions at that structure, its Hartree–Fock orbitals and its dipole in small fields, in PySCF (9 atoms): 1,246 s on 4 vCPUs (AMD EPYC).", "ωB97X-D3(BJ) single points of a neutral and its cation, with the neutral's Hartree–Fock orbitals and G0W0 levels, in PySCF (9 atoms): 51 s on 4 vCPUs (Intel Xeon)."]}